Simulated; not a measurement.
{"formula": "BaSrAgAu", "space_group": "F-43m", "property": "optical response and colour of a metal", "method": {"name": "r²SCAN", "program": "dft", "known_error": "In our tests on 21 metals, its reflectance near 633 nm missed the measured one by 4 percentage points in the median, but by 19 to 28 in copper, TiN and AuAl₂, and in an earlier test by 38 in VN."}, "notes": ["The spectrum is that of independent particles, without local fields or spin–orbit coupling. The free electrons' damping isn't calculated, but taken as 0.1 eV. The transitions between bands are smeared by 0.1 eV, and their lifetimes, which would smooth peaks and dips, are left out.", "A reflectance is a flat surface's at normal incidence, and the colour is that of its mirror reflection in daylight. They and ε are means over polarisations. The film is free-standing and has that mean ε, and the sunlight is AM1.5G. The sphere is far smaller than the wavelength, and a value for a range is a mean over photon energy. The dip is the lowest clear local minimum from 390 to 750 nm, and its place is only rough.", "r²SCAN puts the filled d bands of Ag and Au too high, so any transitions from them begin too low, in a true metal by some tenths of an eV.", "The lowest plasmon is taken as the first energy at which ε₁ rises through zero with an ε₂ under 2, or under 5 if that zero is sharp. The strongest peak of energy loss can lie far higher."], "structure": {"cell": {"a": 7.89}, "sites": [["Ba", "4a", 0, 0, 0], ["Sr", "4b", 0.5, 0.5, 0.5], ["Ag", "4c", 0.25, 0.25, 0.25], ["Au", "4d", 0.75, 0.75, 0.75]], "relaxed_in": "r²SCAN", "starting_structure": "a calculated one from the Alexandria database"}, "values": {"unscreened_plasma_energy_of_free_electrons_eV": 4.45, "lowest_plasmon_eV": 6.42, "interband_onset_eV": null, "reflectance_percent": {"450 nm": 45, "550 nm": 31, "633 nm": 34, "650 nm": 37}, "permittivity_at_633_nm": {"ε1": -0.41, "ε2": 5.3}, "dip_in_reflectance": {"wavelength_nm": 580, "reflectance_percent": 26}, "interband_ε2": {"0.5 eV": 79, "0.75 eV": 17, "1 eV": 8.8, "1.25 eV": 6.5, "1.5 eV": 5.5, "2 eV": 4.9, "3 eV": 7.1, "5 eV": 5.1}, "plasmonic_quality_−ε1/ε2_at_633_nm": 0.08, "colour_CIELAB": {"L*": 63, "a*": 2, "b*": -16, "C*": 16}, "sunlight_absorbed_by_an_opaque_piece_percent": 45, "daylight_through_a_10_nm_film_percent": 50, "absorption_of_a_small_sphere_in_water_um2_per_um3": {"400 to 700 nm": 27, "700 to 1350 nm": 15}, "mean_interband_ε2_from_800_to_2500_nm": 16}, "ground_state": {"method": "r²SCAN", "program": "dft", "energy_above_hull_meV_per_atom": 63, "magnetic_order": "none"}, "notes_on_the_results": {"notes": ["The mean ε₁ first rises through zero at 1.99 eV, but with an ε₂ of 5.2 that is too damped to count as a plasmon. The lowest zero that is sharp, or has little loss, is the plasmon at 6.42 eV.", "Up to 8 eV, the mean ε₂ of the transitions between bands has local peaks of 84 at 0.5 eV, 11 at 2.6 eV, 6.1 at 4.7 eV and 3.5 at 6.9 eV. It is already over 1 at 0.3 eV, the lowest energy that is looked at, so no onset is given. A clear window, in which it stays under 1 just above the plasmon, is looked for only where the plasmon lies under 5 eV.", "Between 0.5 and 5 eV, a small sphere of it in water absorbs with its most prominent peak at 3.44 eV, where its cross-section for each volume is 72 μm² per μm³ and ε is −1.6 + 4.2i. The sphere's plasmon needs ε₁ near −3.5 and a small ε₂."]}, "run_times": {"this_property": ["r²SCAN single point with independent-particle optics (4 atoms, 8×8×8 k-mesh, 75 bands, k·p interpolation between the k-points): 59 s on 4 vCPUs (Intel Xeon)."]}}